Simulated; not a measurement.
{"formula": "MnAl2Sb2(PO4)6", "space_group": "P2_1/c", "property": "magnetic ground state among collinear orders", "method": {"name": "r²SCAN+U (U = 1.7 eV on Mn)", "program": "dft", "known_error": "On oxides and halides with a U in our tests, it told rightly whether a magnet has a net moment or is an antiferromagnet in 158 of 184, missed measured ordered moments by 0.3 μB on average, and gave an order to 10 of 11 that really have none. Its competing phases and elements may have used any of our builds. Put on one zero, their energies agreed within 0.13 meV per atom in nine of ten, but about one magnetic run in fifty ended in another state."}, "notes": ["The moments are spins alone, and a site's is that within a sphere whose radius is about 0.4 of its atom's shortest bond.", "The values with spin–orbit coupling rest on a further run, with no atom moved and the spins started along c. All the others leave it out.", "In our tests on oxides of divalent Mn or Ni, the gap in r²SCAN with a U was mostly too narrow, by up to 1.8 eV."], "caution": "Some of these results are doubtful; see the notes after them.", "structure": {"cell": {"a": 11.989, "b": 8.471, "c": 8.487, "beta": 90.09}, "sites": [["Mn", "2a", 0, 0, 0], ["Al", "4e", 0.1396, 0.001, 0.7118], ["Sb", "4e", 0.3579, 0.5003, 0.7767], ["P", "4e", 0.101, 0.1479, 0.3582], ["P", "4e", 0.2408, 0.7115, 0.5007], ["P", "4e", 0.39, 0.1393, 0.6484], ["O", "4e", 0.0104, 0.0685, 0.2577], ["O", "4e", 0.0909, 0.1715, 0.8474], ["O", "4e", 0.0996, 0.1024, 0.5292], ["O", "4e", 0.1579, 0.6037, 0.4161], ["O", "4e", 0.1794, 0.6853, 0.1145], ["O", "4e", 0.2103, 0.0943, 0.275], ["O", "4e", 0.2834, 0.0794, 0.7159], ["O", "4e", 0.3108, 0.6939, 0.8807], ["O", "4e", 0.3313, 0.6074, 0.5791], ["O", "4e", 0.4043, 0.1803, 0.1525], ["O", "4e", 0.4043, 0.1015, 0.472], ["O", "4e", 0.4874, 0.0683, 0.7431]], "relaxed_in": "r²SCAN+U (U = 1.7 eV on Mn)", "starting_structure": "a calculated one from the Alexandria database"}, "values": {"magnetic_order": "ferromagnetic", "kind_of_order_is_decided_in_this_method": false, "net_moment_μB_per_formula_unit": 5.0, "magnetisation_T": 0.14, "site_moments_μB": {"Mn": 4.34}, "with_spin_orbit": {"sizes_of_spin_moments_μB": {"Mn": 4.33}, "net_spin_moment_μB_per_formula_unit": 5.0}, "without_it_on_the_same_k_points": {"sizes_of_spin_moments_μB": {"Mn": 4.34}, "net_spin_moment_μB_per_formula_unit": 5.0}}, "ground_state": {"method": "r²SCAN+U", "program": "dft", "energy_above_hull_meV_per_atom": 5}, "notes_on_the_results": {"notes": ["The lowest orders that were compared lie within 1 meV per magnetic atom of each other, so in this method the crystal would order only below about 10 K, if at all, unless other pairs of spins couple more strongly.", "The crystal lies 5 meV per atom above another structure of this formula, one from the Materials Project in space group R-3.", "The magnetic order is undecided, since the lowest states are too close to rank with confidence. One of them has opposed spins and no net moment, and the values are for another.", "This is the lowest state found from six collinear starts. The gap depends on the order: in r²SCAN+U and on the same k-points, another state, with opposed spins and no net moment, has a gap that is 0.12 eV wider."]}}